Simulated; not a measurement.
{"formula": "CaCuAsO4", "space_group": "Imma", "property": "refractive index and optical absorption", "method": {"name": "r²SCAN by independent particles, moved to HSE06's gap, without excitons, local fields, phonons or spin–orbit coupling", "program": "dft", "known_error": "In our tests on 54 crystals with direct gaps over 1.2 eV, it missed the refractive index measured below the gap by 3% on average, while Abbe numbers were about a quarter too high, and absorption near the edge was often only half the measured."}, "notes": ["Local fields, which are strong in a molecule or a molecular ion, would lower the index most along its bonds, and can halve the birefringence.", "The onsets share the error of HSE06's gap. In our tests on 80 compounds of Cu or Ag, HSE06 missed the measured gap by 0.35 eV on average, and was usually too narrow.", "The remaining notes are on the crystal's structure and ground state.", "r²SCAN binds monovalent Cu in oxides too weakly against divalent Cu and the metal, by about 0.1 eV for each Cu atom in our test against measurement. So it makes Cu₂O unstable against CuO and Cu, though the real one is stable.", "r²SCAN puts Cu's and Ag's filled d levels too high, so such a compound's gap is typically 0.8 to 1.5 eV too narrow, and can close."], "values": {"refractive_index_at_long_wavelengths": 1.93, "electronic_permittivity": 3.71, "refractive_index_at_589_nm": 1.98, "refractive_index_at_589_nm_by_polarisation": {"along a": 2.05, "along b": 1.99, "along c": 1.9}, "birefringence_at_long_wavelengths": 0.102, "birefringence_at_589_nm": 0.147, "abbe_number": 22, "onset_of_direct_absorption_at_1_per_μm_eV": 3.66, "onset_above_band_gap_eV": 0.67, "onset_of_direct_absorption_at_10_per_μm_eV": 4.01, "direct_absorption_at_589_nm_per_μm": 0, "efficiency_of_an_ideal_solar_cell_0.5_μm_thick_by_direct_absorption_percent": 1.0}, "structure": {"cell": {"a": 5.829, "b": 7.667, "c": 8.002}, "sites": [["Ca", "4a", 0, 0, 0], ["Cu", "4c", 0.25, 0.25, 0.25], ["As", "4e", 0, 0.25, 0.6052], ["O", "8h", 0, 0.0644, 0.713], ["O", "8i", 0.2453, 0.25, 0.4807]], "relaxed_in": "r²SCAN", "starting_structure": "a calculated one from the Alexandria database"}, "ground_state": {"method": "r²SCAN", "program": "dft", "energy_above_hull_meV_per_atom": 87, "magnetic_order": "none"}, "notes_on_the_results": {"notes": ["Every transition is moved up by 1.18 eV, which makes the least direct gap 2.99 eV, as in HSE06. That is also its band gap.", "The transition across r²SCAN's least direct gap, at Γ, is forbidden or nearly so: its Kane energy 2|p|²/m is under 0.01 eV. The first transition at that point whose mean Kane energy is 1 eV or more lies 0.77 eV higher.", "Direct absorption that is under 1 per μm, but can still matter in a thick piece, begins at the least direct gap of 2.99 eV.", "Some polarisation reaches 1 per μm at 3.51 eV, and at 4.40 eV all of them do, a spread of 0.89 eV. By axis, it is first reached at 3.51 eV along a, 4.00 eV along b and 4.40 eV along c.", "Up to 10 eV, the mean ε₂, smoothed by 0.1 eV, has peaks of 1.9 at 4.5 eV, 2.3 at 5.7 eV and 2.7 at 7.1 eV.", "Sunlight (AM1.5G) offers 1.9 mA/cm² above the band gap of 2.99 eV, of which a film 500 nm thick on a mirror, with no reflection at its front, absorbs 0.4. With only the radiative loss of a perfect absorber with that gap, a film's efficiency would be 1.0%."]}, "run_times": {"this_property": ["HSE06 single point with band energies (14 atoms, 45 k-points, bands at 2 k-points): 19 s on 16 vCPUs (AMD EPYC).", "r²SCAN single point with independent-particle optics (14 atoms, 96 k-points, 48-point k-mesh for the optics, 118 bands, k·p interpolation between the k-points): 49 s on 4 vCPUs (AMD EPYC).", "r²SCAN single point with independent-particle optics (14 atoms, 96 k-points, 1 k-point for the optics, 30 empty bands): 17 s on 4 vCPUs (AMD EPYC).", "Together these used 9.5 vCPU-minutes."]}}